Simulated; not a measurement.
{"formula": "SrAu2F12", "space_group": "P-4m2", "property": "large polarons", "method": {"name": "r²SCAN+rVV10, by Fröhlich's model and Feynman's solution of it, from the band masses, the Born charges and the vibrations at Γ, with the response to a field in r²SCAN", "program": "dft", "known_error": "In our tests on six simple semiconductors and halides, the electrons' coupling lay within 20% of the value that follows from measurements in five (listed by Devreese, arXiv:cond-mat/0004497) and was half of it in CuCl (whose measured phonon we took from memory), and holes, edges of d or f bands and compounds of Pb, Bi or Po weren't tested."}, "notes": ["Spin–orbit coupling is left out. Where an edge is made of the levels of Au, other than s levels, it can change that carrier's mass severalfold, and the other values change with the mass.", "Masses are in electron masses, at the polar phonons' energy from each band edge, and α is the Fröhlich coupling. The model leaves out short-range forces, which can trap a carrier whatever its α.", "The remaining notes are on the crystal's structure and ground state.", "In our tests on compounds of Rh, Ir, Pd, Pt or Au with oxygen or a halogen, the gap in r²SCAN+rVV10 was typically 30 to 50% narrower than HSE06's, which may itself be too wide.", "With spin–orbit coupling a gap in r²SCAN+rVV10 is usually too narrow, so it needn't be nearer the real one than the gap without."], "caution": "Some of these results are doubtful; see the notes after them.", "values": {"electron_frohlich_coupling": null, "electron_polaron_binding_meV": null, "electron_polaron_mass_m_e": null, "hole_frohlich_coupling": null, "hole_polaron_binding_meV": null, "hole_polaron_mass_m_e": null, "mean_longitudinal_polar_phonon_meV": null}, "structure": {"cell": {"a": 6.08, "c": 6.505}, "sites": [["Sr", "1a", 0, 0, 0], ["Au", "2g", 0, 0.5, 0.2587], ["F", "2g", 0, 0.5, 0.549], ["F", "2g", 0, 0.5, 0.9637], ["F", "8l", 0.2087, 0.2647, 0.2491]], "relaxed_in": "r²SCAN+rVV10", "starting_structure": "a guess, made by putting other elements into another crystal's structure, and relaxing or resizing it with learned potentials"}, "ground_state": {"method": "r²SCAN+rVV10", "program": "dft", "energy_above_hull_meV_per_atom": 0, "magnetic_order": "none"}, "notes_on_the_results": {"notes": ["A vibration at Γ is imaginary, at 56i cm⁻¹, so the crystal would distort. That vibration's kinetic energy is 81% F and 17% Sr.", "ε∞ is 2.48. What follows is for the undistorted crystal, and leaves out any vibration that stays imaginary with the long wave's own field. By the others, 1/ε∞ − 1/ε₀, as a mean over directions, is 0.140. The longitudinal polar modes that screen most lie between 17 and 83 meV. One mean stands for them only roughly. Of all this, only ε∞ counts as a value.", "Electrons, at M: the conductivity mass is 1.6, and α uses ⟨√m⟩² = 1.6, over 2 bands. Summed over the polar modes, α is 4.09, and with a mean phonon of 29 meV the length √(ħ/2mω) is 9.1 Å. The polaron is bound by 124 meV, and its mass is 4.2. The bands' mixing, which is left out, would make the polaron heavier. Another valley at Γ, 0.07 eV further from the gap, is left out. None of these numbers for the electrons counts as a value, since the crystal would distort.", "Holes, at M: the conductivity mass is 3.0, and α uses ⟨√m⟩² = 5.1, over 2 bands. Summed over the polar modes, α is 7.38, and with a mean phonon of 29 meV the length √(ħ/2mω) is 5.1 Å. The polaron is bound by 249 meV, and its mass is 86. The bands' mixing, which is left out, would make the polaron heavier. By direction and band, the masses run from about 2.3 to 52 or more, so one mass stands for them only roughly. The polaron's binding and mass are unsure, since so strongly coupled a carrier may well trap itself and hop, which a large polaron's model doesn't describe. None of these numbers for the holes counts as a value, since the crystal would distort, and since their band is so far from a parabola that the fitted conductivity mass may be far too light, and since in r²SCAN+rVV10 another valley at Γ, or a flat stretch of the band, lies within 0.05 eV of their edge, and the model leaves that out."]}, "run_times": {"this_property": ["r²SCAN+rVV10 finite-difference Γ-point phonons with their ground state (15 atoms, 64 k-points): 52 s on 16 vCPUs (AMD EPYC).", "r²SCAN DFPT permittivity and Born charges with their ground state (15 atoms, 64 k-points, further k-points of its own for the field's response): 25 s on 16 vCPUs (AMD EPYC).", "r²SCAN+rVV10 single point with band energies (15 atoms, 36 k-points, bands at 49 k-points): 11 s on 16 vCPUs (AMD EPYC).", "r²SCAN+rVV10 single point with band energies, 4 runs (15 atoms, 36 k-points): from 10 s (bands at 3 k-points) to 14 s (bands at 7 k-points) on 4 vCPUs (AMD EPYC), summing to 49 s.", "Together these used 27 vCPU-minutes."]}}